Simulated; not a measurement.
{"formula": "ZrTi5Pd6", "space_group": "Cmmm", "property": "relaxed structure and formation energy", "method": {"name": "r²SCAN", "program": "dft", "known_error": "On alloys and other crystals with few anions or none in our tests, it missed measured formation enthalpies by 0.05 eV per atom and volumes by 1.5% on average. Its competing phases and elements may have used any of our builds. Put on one zero, their energies agreed within 0.13 meV per atom in nine of ten, but about one magnetic run in fifty ended in another state."}, "notes": ["A learned potential took the relaxation's first steps, and DFT finished it. No distortion of lower symmetry was looked for, except any that an order of spins or orbitals brings, so the crystal may be unstable against one.", "The hull is built from a list of measured and predicted phases of these elements, in the same method. Most of those were relaxed by a learned potential and then loosely by DFT, which in a few left the potential's cell as it was.", "In our tests the cohesive energies of 22 transition metals missed by 0.4 eV per atom on average, and a compound carries its elements' errors in proportion.", "The states at the Fermi level are averaged over about 0.1 eV.", "A label such as Ti1 counts that element's sites, in the structure's order.", "The formation energy is relative to ω-Zr (lower in r²SCAN than its usual form), ω-Ti (lower in r²SCAN than its usual form) and fcc Pd (ferromagnetic in r²SCAN, unlike the real metal; the moments lower that metal by about 10 meV per Pd atom).", "Our list of phases has no other structure of this formula, so none was compared.", "r²SCAN can give a metal moments that are too large, or that the real one lacks, and can choose the wrong order."], "caution": "Some of these results are doubtful; see the notes after them.", "structure": {"cell": {"a": 4.063, "b": 12.171, "c": 7.732}, "sites": [["Zr", "2a", 0, 0, 0], ["Ti", "2d", 0, 0, 0.5], ["Ti", "4i", 0, 0.3245, 0], ["Ti", "4j", 0, 0.3339, 0.5], ["Pd", "4l", 0, 0.5, 0.256], ["Pd", "8n", 0, 0.1678, 0.2565]], "relaxed_in": "r²SCAN", "before_relaxation": {"source": "a calculated one from the Alexandria database", "space_group": "Cmmm", "cell": {"a": 4.079, "b": 12.301, "c": 7.721}, "sites": [["Zr", "2a", 0, 0, 0], ["Ti", "2d", 0, 0, 0.5], ["Ti", "4i", 0, 0.3256, 0], ["Ti", "4j", 0, 0.3337, 0.5], ["Pd", "4l", 0, 0.5, 0.259], ["Pd", "8n", 0, 0.1683, 0.257]]}}, "values": {"formation_energy_eV_per_atom": -0.544, "energy_above_hull_meV_per_atom": 57, "cohesive_energy_eV_per_atom": 5.02, "band_gap_eV": 0.0, "states_at_fermi_level_per_eV_per_atom": 0.86, "unenhanced_sommerfeld_coefficient_mJ_per_K2_per_mol_of_atoms": 2.04, "density_g_per_cm3": 8.42, "volume_Å3_per_atom": 15.93, "magnetic_order": "ferrimagnetic", "kind_of_order_is_decided_in_this_method": false, "net_moment_μB_per_formula_unit": 0.21, "dimensions_of_bonding": 3, "is_polar": false, "nearest_neighbours_Å": {"Ti–Ti": 2.72, "Ti–Pd": 2.75, "Zr–Pd": 2.84}, "neighbours": {"Zr": "8 Pd (4 at 2.84 and 4 at 2.85 Å) and 4 Ti at 2.95 Å [cuboctahedron]", "Ti1": "8 Pd (4 at 2.77 and 4 at 2.78 Å) and 4 Ti at 2.87 Å [cuboctahedron]", "Ti2": "2 Ti at 2.72 Å, 8 Pd (2 at 2.75, 4 at 2.84 and 2 at 2.91 Å) and 2 Zr at 2.95 Å [cuboctahedron]", "Ti3": "8 Pd (4 at 2.76 and 4 at 2.77 Å) and 4 Ti (2 at 2.87 and 2 at 2.88 Å) [cuboctahedron]", "Pd1": "6 Ti (2 at 2.76, 2 at 2.77 and 2 at 2.91 Å), 2 Zr at 2.84 Å and 4 Pd at 2.88 Å [cuboctahedron]", "Pd2": "7 Ti at 2.75 to 2.84 Å, 1 Zr at 2.85 Å and 4 Pd (2 at 2.85 and 2 at 2.88 Å) [cuboctahedron]"}, "lowest_mixture_of_other_formulas": [{"formula": "Ti2Pd", "space_group": "I4/mmm", "share_of_atoms": 0.562, "formation_energy_eV_per_atom": -0.453, "structure_is_from": "the Materials Project"}, {"formula": "ZrPd3", "space_group": "P6_3/mmc", "share_of_atoms": 0.333, "formation_energy_eV_per_atom": -0.847, "structure_is_from": "the Materials Project"}, {"formula": "Ti2Pd3", "space_group": "Cmcm", "share_of_atoms": 0.104, "formation_energy_eV_per_atom": -0.616, "structure_is_from": "the Materials Project"}], "energy_above_that_mixture_meV_per_atom": 57}, "notes_on_the_results": {"notes": ["Another order lies about as low in the rougher runs, and the net moment is small, so the kind of order isn't decided."]}, "run_times": {"relaxation_and_ground_state": ["The learned potential PET-MAD, first guess at the structure, which DFT may not use (12 atoms): 12 s on 4 vCPUs (Intel Xeon).", "r²SCAN single point, 11 runs (12 atoms): from 13 s (48 k-points, spin-polarised) to 73 s (162 k-points, spin-polarised, light settings) on 4 vCPUs (AMD EPYC), summing to 6.4 min.", "r²SCAN single point, 20 runs (spin-polarised): from 18 s (24 atoms, 81 k-points, light settings) to 87 s (24 atoms, 96 k-points, light settings) on 16 vCPUs, summing to 12 min.", "r²SCAN relaxation, 4 runs (spin-polarised): from 20 s (12 atoms, 216 k-points, 5 steps) to 2.2 min (24 atoms, 288 k-points, 4 steps) on 16 vCPUs, summing to 3.5 min.", "r²SCAN single point, 3 runs (24 atoms, spin-polarised, light settings): from 36 s to 60 s (both of those: 96 k-points) on 16 vCPUs (AMD EPYC), summing to 2.4 min.", "r²SCAN single point with band energies (12 atoms, 576 k-points, bands at 217 k-points, spin-polarised): 27 s on 16 vCPUs (AMD EPYC).", "Together these used 5.3 vCPU-hours."]}}